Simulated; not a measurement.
{"formula": "In8SbAs7", "space_group": "F-43m", "property": "core-level shift in X-ray photoemission", "of": {"line": "As 3d", "reference": "arsenic, in space group 166"}, "method": {"name": "r²SCAN without spin–orbit coupling, with a core electron taken out of one atom in a supercell of 64 atoms, and the valence electrons relaxed (ΔSCF). Our own script subtracts the reference crystal's result", "program": "VASP 6.6.1", "known_error": "In our tests on 43 lines of metals it missed the measured shifts by 0.3 eV on average, and Pd's and Pt's in intermetallics were about 0.6 too high."}, "notes": ["The sites of As are numbered as the structure lists them, and a value without a site is the mean over its atoms.", "A positive shift is a higher binding energy than the reference's. The initial-state part is from the level's depth in the ground state, and the screening part is positive where the hole is screened less well than in the reference. Satellites, vibrations and surfaces are left out.", "The level's depth is from the crystal's own cell, and the screening part from two runs of the supercell with the same settings, with the hole and without. There the hole's atom is a species of its own, and the others may have softer PAW files.", "The reference was calculated at its measured structure."], "caution": "Some of these results are doubtful; see the notes after them.", "structure": {"cell": {"a": 12.278}, "sites": [["In", "16e", 0.1295, 0.1295, 0.1295], ["In", "16e", 0.6247, 0.6247, 0.6247], ["Sb", "4a", 0, 0, 0], ["As", "4b", 0.5, 0.5, 0.5], ["As", "24g", 0.5005, 0.25, 0.25]], "relaxed_in": "r²SCAN+rVV10", "starting_structure": "an ordered model of a disordered alloy, made by putting other elements into a structure from the Materials Project or the Crystallography Open Database and relaxing it with the learned potential PET-OMat"}, "values": {"binding_energy_from_the_fermi_level_eV": 40.21, "binding_energy_shift_eV": -1.49, "initial_state_part_eV": -1.5, "screening_part_eV": 0.01, "binding_energy_from_the_fermi_level_by_site_eV": {"As1": 40.26, "As2": 40.2}, "binding_energy_shift_by_site_eV": {"As1": -1.44, "As2": -1.5}, "initial_state_part_by_site_eV": {"As1": -1.44, "As2": -1.51}, "screening_part_by_site_eV": {"As1": 0.0, "As2": 0.01}, "counted_from": "the Fermi level", "reference_counted_from": "the Fermi level"}, "ground_state": {"method": "r²SCAN+rVV10", "program": "our DFT code", "energy_above_hull_meV_per_atom": 12, "magnetic_order": "none"}, "notes_on_the_results": {"notes": ["The crystal has too few states at the Fermi level to take the hole's electron, so the supercell is left charged, with no correction for that. The energies may be too low by 0.1 to 0.3 eV.", "In the supercell of the reference, arsenic, the hole raises the Fermi level by 0.2 eV, so these energies may all be too low by up to that much.", "The remaining notes are on the crystal's structure and ground state.", "The ground state's bands, in r²SCAN+rVV10, touch or overlap only slightly, and that functional can close a real gap."]}, "run_times": {"this_property": ["VASP, r²SCAN ground state with its core levels, 2 runs: 33 s (2 atoms, 5,488 k-points) and 2.8 min (16 atoms, 6×6×6 k-mesh) on 16 vCPUs (AMD EPYC).", "VASP, r²SCAN ΔSCF core-level binding energy from a ground state and a core-hole run, 5 runs: from 2.6 min (32 atoms, 28 k-points) to 10 min (64 atoms, 3×3×3 k-mesh) on 16 vCPUs, summing to 27 min.", "Together these used 8.2 vCPU-hours.", "Its runs, timed or not, include those on its reference."]}}